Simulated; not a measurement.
{"formula": "CuIn3", "space_group": "P2_1/m", "property": "electric field gradients and quadrupole couplings", "method": {"name": "r²SCAN", "program": "dft", "known_error": "In our tests on 74 crystals, 83 quadrupole couplings of various elements lay typically 10% from the measured ones, and within 25% four times in five, though small ones can be far off."}, "notes": ["The gradients are for atoms at rest. Vzz is the tensor's principal value of largest size. A coupling is the size of eQVzz/h, for the isotope's tabulated quadrupole moment Q (Stone, IAEA, INDC(NDS)-0833, 2021). A site's number counts its element's sites in the structure's order.", "Spin–orbit coupling is left out, which can move the gradients at and beside In. In our tests it moved some heavy elements' by next to nothing, and Bi's in Bi₂Se₃ by over half."], "caution": "Some of these results are doubtful; see the notes after them.", "values": {"sites": {"Cu": {"Vzz_1e21_V_per_m2": 0.94, "asymmetry": 0.45, "Vzz_axis": "towards a neighbouring In", "isotope": "63Cu", "quadrupole_coupling_size_MHz": 5.01, "highest_NQR_line_MHz": 2.59}, "In1": {"Vzz_1e21_V_per_m2": -7.13, "asymmetry": 0.9, "isotope": "115In", "quadrupole_coupling_size_MHz": 133, "highest_NQR_line_MHz": 20.6}, "In2": {"Vzz_1e21_V_per_m2": 2.86, "asymmetry": 0.7, "isotope": "115In", "quadrupole_coupling_size_MHz": 53.4, "highest_NQR_line_MHz": 8.53}}}, "structure": {"cell": {"a": 4.27, "b": 7.928, "c": 5.495, "beta": 111.97}, "sites": [["Cu", "2e", 0.2168, 0.25, 0.4407], ["In", "2e", 0.9485, 0.25, 0.8891], ["In", "4f", 0.3558, 0.5483, 0.7109]], "relaxed_in": "r²SCAN", "starting_structure": "a calculated one from the Alexandria database"}, "ground_state": {"method": "r²SCAN", "program": "dft", "energy_above_hull_meV_per_atom": 75, "magnetic_order": "none"}, "notes_on_the_results": {"notes": ["At Cu, a coarser mesh of k-points changes the gradient by 6%.", "By Löwdin's projections, Cu's d orbitals hold 9.74 electrons, and dxy + dx²−y² − (dxz + dyz)/2 − dz² is −0.01, with z along the axis of Vzz. These counts move charge from anions to cations, so they compare only between sites with like neighbours, and to about 0.03 electron. A positive imbalance makes Vzz more positive, but uneven p orbitals, which aren't counted, often outweigh it.", "At In1 and In2, a coarser mesh of k-points may change the gradient by up to a quarter, or by 0.04 × 10²¹ V/m² where it is small.", "Where the asymmetry is near 1, Vzz's sign and axis say little.", "The remaining notes are on the crystal's structure and ground state.", "Learned potentials relaxed some other structures of this formula and put them higher, and DFT didn't calculate them, so one may still be lower."]}, "run_times": {"this_property": ["r²SCAN single point with electric field gradients, 2 runs (8 atoms): 16 s (1,080 k-points) and 31 s (2,310 k-points) on 16 vCPUs (AMD EPYC).", "r²SCAN single point (8 atoms, 504 k-points): 15 s on 16 vCPUs (AMD EPYC).", "Together these used 17 vCPU-minutes."]}}